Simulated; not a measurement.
{"material": "amorphous Ga₄₃Ge₃₀Zn₂₇ oxide", "nominal_atomic_percent": {"Ga": 17.1, "Ge": 11.93, "O": 60.24, "Zn": 10.74}, "how_its_cells_were_made": "The learned potential PET-MAD-S 1.6 cooled 6 melts of about 101 atoms (starting temperature 3200 to 3500 K) at 71 to 77 K/ps, with its pressure corrected to DFT's, to 45% of their starting temperature, and then to 300 K in a few ps. VASP, in r²SCAN+rVV10 without spin, then relaxed each glass's atoms and volume at 0 K. Springs kept the hot anions from pairing. So fast a quench leaves more disorder than a real glass has, and the composition may really crystallise or unmix.", "cell": "Number 5 of 6. One cell's values scatter about the glass's.", "atoms_in_the_cell": {"Ga": 16, "Ge": 12, "O": 58, "Zn": 10}, "structure": {"method": "A learned potential's quench, last relaxed in r²SCAN+rVV10 by our DFT code.", "cubic_cell_side_angstrom": 10.552, "positions_angstrom": {"Ga": [[8.42, 5.7, 4.19], [9.81, 6.99, 6.24], [6.81, 0.18, 9.15], [0.91, 5.72, 3.66], [8.73, 9.08, 4.24], [8.59, 2.59, 5.29], [5.97, 3.85, 4.22], [3.92, 4.6, 6.86], [1.5, 4.22, 10.29], [9.64, 1.12, 10.07], [6.53, 0.72, 5.82], [3.88, 9.73, 6.23], [6.73, 7.37, 9.3], [3.17, 7.07, 1.7], [9.75, 0.83, 2.57], [9.31, 10.28, 6.83]], "Ge": [[6.38, 7.97, 6.19], [1.76, 7.31, 9.46], [9.46, 8.9, 9.08], [2.4, 7.15, 6.14], [4.8, 4.86, 10.08], [0.56, 4.19, 7.55], [5.48, 7.41, 2.97], [7.14, 5.16, 6.91], [0.94, 2.68, 4.73], [4.09, 1.62, 7.77], [4.58, 1.98, 0.25], [1.98, 0.64, 1.07]], "O": [[4.35, 8.57, 2.2], [8.48, 10.08, 2.76], [6.24, 6.75, 7.63], [9.93, 8.45, 7.28], [0.98, 0.14, 2.46], [0.97, 1.23, 10.34], [2.57, 8.77, 5.34], [0.18, 2.99, 6.3], [3.27, 4.62, 0.33], [2.01, 1.32, 4.7], [8.27, 1.21, 6.42], [5.65, 3.42, 0.3], [4.44, 3.29, 3.47], [4.89, 4.57, 8.41], [5.96, 6.12, 10.49], [9.84, 4.98, 3.27], [5.2, 8.91, 7.1], [2.21, 4.64, 7.75], [9.93, 2.17, 3.98], [7.98, 1.61, 9.42], [5.54, 7.59, 4.69], [3.23, 7.37, 10.42], [3.64, 6.05, 5.78], [1.79, 4.09, 4.14], [3.01, 0.22, 7.54], [9.32, 1.95, 1.24], [8.58, 7.37, 9.59], [0.67, 8.66, 9.68], [8.55, 4.66, 0.48], [4.83, 0.33, 5.15], [0.92, 6.51, 5.42], [7.93, 9.59, 8.15], [3.79, 2.74, 6.47], [10.09, 10.05, 5.09], [7.82, 6.65, 5.96], [5.77, 1.05, 7.7], [10.27, 0.16, 8.39], [9.09, 9.87, 0.04], [9.37, 7.38, 4.3], [8.37, 4.36, 5.63], [0.19, 3.5, 9.14], [2.31, 7.64, 7.81], [3.33, 1.79, 1.52], [7.37, 9.39, 5.51], [2.86, 10.06, 0.09], [5.61, 0.62, 0.11], [10.07, 5.61, 7.48], [6.32, 8.95, 10.12], [3.6, 2.21, 9.35], [0.81, 5.94, 9.97], [1.2, 3.72, 1.47], [7.1, 7.57, 2.22], [6.97, 5.08, 3.28], [6.87, 2.22, 4.58], [4.53, 6.02, 2.43], [7.75, 4.59, 8.41], [5.76, 4.54, 5.97], [1.63, 6.91, 2.57]], "Zn": [[1.34, 10.02, 4.42], [7.56, 3.36, 9.93], [4.59, 9.3, 0.37], [2.97, 3.84, 2.34], [1.63, 10.39, 8.92], [9.36, 5.55, 9.43], [9.82, 3.79, 1.7], [7.75, 9.09, 1.17], [3.88, 1.89, 4.57], [7.24, 5.68, 1.42]]}}, "density": {"method": "The volume that VASP's r²SCAN+rVV10 gave after the learned potential's quench.", "known_error": "It was 4% from the measured density (root mean square) in 45 oxide glasses and dense films.", "g_per_cm3": 5.04}, "thermal_conductivity": {"method": "Calculated by the harmonic theory of Allen and Feldman, in r²SCAN+rVV10 without spin, by our plane-wave PAW DFT code. That relaxed the cell's atoms again at its volume, to 0.003 eV/Å, and found its force constants by perturbation theory, at 500 eV and Γ. They were interpolated to 4×4×4 wavevectors, with the long-ranged forces of the Born charges. A mode's diffusivity sums its couplings to the others by the heat flux, and we gave that sum's delta function a Gaussian's standard deviation of 1.1 meV, which is four spacings of the lower half of the modes. The modes have Bose–Einstein statistics, and the structure is frozen at every temperature. Anharmonicity, the long free paths of sound waves, any electrons' heat and a film's interfaces are left out.", "known_error": "It usually reads low, and it failed its check on films. For about 55 bulk oxide glasses at room temperature, it gave a median 0.8 of the measured value, and 0.65 to 1.1 for eight in ten. About a quarter of those were measured as diffusivities, which we multiplied by our own heat capacities. For 19 oxide and nitride films the median was 0.8 too, but that range was 0.5 to 1.6, and it predicted the changes between one laboratory's films no better than assuming none. In–Zn and In–Ga–Zn oxides read 0.45 to 0.75, and no oxide of Hf or Zr could be checked. Other temperatures are nearly unchecked, and the cold values can be much lower still, as Si₃N₄'s was at 100 K.", "at_300_k_w_per_m_k": 0.79, "along_x_y_and_z_at_300_k_w_per_m_k": [0.832, 0.788, 0.75], "by_temperature_w_per_m_k": {"100 K": 0.458, "150 K": 0.599, "200 K": 0.688, "250 K": 0.748, "300 K": 0.79, "400 K": 0.842, "500 K": 0.871, "600 K": 0.889}}, "dielectric_response": {"method": "Perturbation theory in r²SCAN+rVV10 by our DFT code, on a shifted 2×2×2 mesh, with the ions' part from the harmonic modes at Γ. One soft mode can dominate that part in a cell.", "known_error": "These weren't themselves checked against measurements. In 356 oxide cells both constants were a median 2% above those of a method in VASP, whose static constant erred by about 25% against measured oxides. That one was 1.6 to 1.8 times too high for five of nine films with much La or Zr, and only 0.4 to 0.6 of the four highest measured constants, those of Nb₂O₅, SrTa₂O₆, LaLuO₃ and a bismuth borate.", "electronic_dielectric_constant": 3.5, "static_dielectric_constant": 10.7, "mean_born_charges_e": {"Ga": 2.94, "Ge": 3.41, "O": -1.9, "Zn": 2.21}}, "run_times": ["r²SCAN+rVV10 relaxation, perturbation theory with a field and Allen–Feldman sums in our DFT code (96 atoms): 505 s on 16 vCPUs (AMD EPYC)."]}